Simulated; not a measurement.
{"formula": "BaNd2BeO5", "space_group": "P2_1/c", "property": "large polarons", "method": {"name": "r²SCAN, by Fröhlich's model and Feynman's solution of it, from the band masses, the Born charges and the vibrations at Γ", "program": "our DFT code", "known_error": "In our tests on six simple semiconductors and halides, the electrons' coupling lay within 20% of the value that follows from measurements in five (listed by Devreese, arXiv:cond-mat/0004497) and was half of it in CuCl (whose measured phonon we took from memory), and holes, edges of d or f bands and compounds of Pb, Bi or Po weren't tested; none of those tests used our PAW files with 4f in the core."}, "notes": ["With 4f held in the core, the band edges are those of the other electrons, and the real crystal may have a 4f level between them.", "Masses are in electron masses, at the polar phonons' energy from each band edge, and α is the Fröhlich coupling. The model leaves out short-range forces, which can trap a carrier whatever its α.", "The remaining notes are on the crystal's structure and ground state.", "Nd is calculated as trivalent, with its 4f electrons held in the core, so their moment and levels are left out. Its PAW file is pslibrary's, regenerated with an added f projector that was set by agreement with VASP.", "The gap in r²SCAN is usually too narrow, but the 4f levels that are left out, above all Pr's and Tb's, can really lie inside a wide gap, and make the real one narrower still."], "values": {"electron_frohlich_coupling": 2.97, "electron_polaron_binding_meV": 194, "electron_polaron_mass_m_e": 2.5, "hole_frohlich_coupling": 3.85, "hole_polaron_binding_meV": 255, "hole_polaron_mass_m_e": 6.7, "mean_longitudinal_polar_phonon_meV": 63}, "structure": {"cell": {"a": 7.436, "b": 6.694, "c": 9.748, "beta": 90.74}, "sites": [["Ba", "4e", 0.0208, 0.0823, 0.3269], ["Nd", "4e", 0.2559, 0.5937, 0.4773], ["Nd", "4e", 0.478, 0.0834, 0.3243], ["Be", "4e", 0.2605, 0.1921, 0.5968], ["O", "4e", 0.0695, 0.1924, 0.062], ["O", "4e", 0.2784, 0.5196, 0.0101], ["O", "4e", 0.279, 0.1303, 0.7687], ["O", "4e", 0.2839, 0.6665, 0.7178], ["O", "4e", 0.4404, 0.1809, 0.0652]], "relaxed_in": "r²SCAN", "starting_structure": "a measured one from the Crystallography Open Database"}, "ground_state": {"method": "r²SCAN", "program": "our DFT code", "energy_above_hull_meV_per_atom": 0, "magnetic_order_without_4f_moments": "none"}, "notes_on_the_results": {"notes": ["ε∞ is 4.32 and ε₀ is 18.6, and 1/ε∞ − 1/ε₀, as a mean over directions, is 0.178. The longitudinal polar modes that screen most lie between 46 and 101 meV.", "Electrons, at Γ: the conductivity mass is 1.3, and α uses ⟨√m⟩² = 1.3. Summed over the polar modes, α is 2.97, and with a mean phonon of 63 meV the length √(ħ/2mω) is 7.0 Å. The polaron is bound by 194 meV, and its mass is 2.5.", "Holes, at Γ: the conductivity mass is 2.4, and α uses ⟨√m⟩² = 2.1. Summed over the polar modes, α is 3.85, and with a mean phonon of 63 meV the length √(ħ/2mω) is 5.4 Å. The polaron is bound by 255 meV, and its mass is 6.7. With the band's anisotropy, the coupling adds to the polaron's mass, to first order, as α = 4.53 would in a round band. By direction and band, the masses run from about 0.61 to 3.3 or more, so one mass stands for them only roughly. So heavy a carrier, with so short a length, may really be a small polaron, which this model doesn't describe. The band is no ellipsoid, and by a rough estimate its warping could change the polaron's mass by a tenth to a fifth.", "Each band within 0.12 eV of an edge is calculated out to 0.4 Å⁻¹ from it, and interpolated smoothly between the calculated directions. The conductivity mass is from the carriers' mean squared speed in those bands, by Boltzmann's weights. Their kT is set to two fifths of the phonons' energy, so that a parabolic band's current would be carried at that energy.", "For the coupling and the range of masses, a band is taken as a parabola in each direction, which understates α and the polaron's mass where it flattens further out. Where it doesn't reach the phonons' energy, the parabola is fitted where it comes nearest to that, and is rough. In the coupling, a split-off band counts by its Boltzmann factor at 300 K, or is left out if it's over 0.04 eV away and flat in some direction. A polaron's mass is the conductivity mass times the factor that Feynman's whole solution gives for the ellipsoid that best fits its band."]}, "run_times": {"this_property": ["Our DFT code, r²SCAN DFPT Γ-point phonons, permittivity and Born charges with their ground state (36 atoms, 24 k-points): 43 min on 16 vCPUs (Intel Xeon).", "Our DFT code, r²SCAN single point with band energies (36 atoms, 24 k-points, bands at 105 k-points): 75 s on 16 vCPUs (Intel Xeon).", "Together these used 12 vCPU-hours."]}}